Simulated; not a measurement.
{"formula": "ScV2O6", "space_group": "Cm", "property": "effective masses", "method": {"name": "r²SCAN+U without spin–orbit coupling or phonons, as the bare bands' conductivity masses, averaged over each edge's carriers at 300 K", "program": "The DFT code and BoltzTraP2 26.3.1"}, "notes": ["A carrier's mass is the harmonic mean over directions.", "The distance to the next band is the least at one k-point, among the states within 0.1 eV of the edge.", "A density-of-states mass is that of one band with both spins which would hold as many carriers.", "The moments are held in their order, which a real crystal may have lost at 300 K. Another order, even of nearly the same energy, can halve or double a heavy mass.", "Values are capped at 50 mₑ. A heavier mass is only rough, and the interpolation's noise can make it far too light.", "These masses can depend strongly on the U, and with the same U two codes differed by a quarter in one of our tests. Real carriers in such a crystal may hop as small polarons, which are left out.", "Coordinates of k are in the reciprocal axes of the conventional cell.", "The remaining notes are on the crystal's structure and ground state.", "r²SCAN+U can choose the wrong magnetic order, or give one to a crystal that really has none.", "A U can give moments to a compound with one d electron that really has none, as it does the metal SrVO₃, and VO₂, whose ions really pair."], "caution": "Some of these results are doubtful; see the notes after them.", "values": {"electron_mass_mₑ": 9.7, "electron_masses_by_direction_mₑ": {"along b": 4.8, "at 4° from a": 13, "at 4° from the normal to the ab plane": 42}, "electron_density_of_states_mass_mₑ": 7.5, "effective_density_of_conduction_states_at_300_K_per_cm3": 5.2e+20, "conduction_bottom_at": "Γ", "distance_to_the_next_conduction_band_of_its_spin_eV": 0.57, "distance_to_the_conduction_bottom_of_the_other_spin_eV": 0.07, "hole_mass_mₑ": 13, "hole_masses_by_direction_mₑ": {"along b": 4.6, "at 4° from c": "over 50", "at 4° from the normal to the bc plane": "over 50"}, "hole_density_of_states_mass_mₑ": 11, "effective_density_of_valence_states_at_300_K_per_cm3": 9.7e+20, "valence_top_at": "near k = (0, 0.48, 0)", "distance_to_the_next_valence_band_of_its_spin_eV": 2.3, "distance_to_the_valence_top_of_the_other_spin_eV": 2.15}, "structure": {"cell": {"a": 10.081, "b": 3.49, "c": 6.942, "beta": 100.02}, "sites": [["Sc", "2a", 0, 0, 0], ["V", "2a", 0.2388, 0, 0.6653], ["V", "2a", 0.7427, 0, 0.3027], ["O", "2a", 0.0961, 0, 0.7479], ["O", "2a", 0.196, 0, 0.3746], ["O", "2a", 0.3691, 0, 0.8595], ["O", "2a", 0.6008, 0, 0.0916], ["O", "2a", 0.7717, 0, 0.5945], ["O", "2a", 0.8867, 0, 0.2185]], "relaxed_in": "r²SCAN+U (U = 1 eV on V)", "starting_structure": "a calculated one from the Alexandria database"}, "ground_state": {"method": "r²SCAN+U", "program": "dft", "energy_above_hull_meV_per_atom": 54, "magnetic_order": "ferromagnetic", "kind_of_order_is_decided_in_this_method": false}, "notes_on_the_results": {"notes": ["Holes, whose edge lies at a point near k = (0, 0.48, 0): 4.58 mₑ along b, 62 at 4° from c and 400 at 4° from the normal to the bc plane, with a harmonic mean of 12.7. Their density-of-states mass, that of one band with both spins which would hold as many carriers as all their valleys do, is 11.4 mₑ. At the edge's own wavevector, the next band of its spin lies 2.46 eV lower. Among the states within 0.1 eV of the edge, that vertical distance falls to about 2.30 eV. The other spin's edge lies about 2.15 eV lower.", "HSE06 puts the valence top at zone-boundary point k = (0.5, 0.5, 0), so the holes' masses may differ from these.", "The gap of these bands, 0.65 eV, is well under HSE06's, 1.99, but HSE06 can overstate the gaps of such compounds, so either may be the nearer.", "The remaining notes are on the crystal's structure and ground state.", "The magnetic order is undecided, since the lowest states are too close to rank with confidence."], "on_the_method": {"known_error": "We have no test on magnets or on bands as narrow as its electrons' and holes', whose masses depend strongly on the functional and the U, and whose real carriers often hop as small polarons."}}, "run_times": {"this_property": ["r²SCAN+U single point with band energies, 5 runs (9 atoms, 384 k-points, spin-polarised): from 13 s (bands at 1 k-point) to 24 s (bands at 320 k-points) on 16 vCPUs (AMD EPYC), summing to 99 s.", "BoltzTraP2, band interpolation and Boltzmann transport (9 atoms, 3 bands, 399 irreducible k-points): 5 s on 4 vCPUs (AMD EPYC).", "Together these used 27 vCPU-minutes."]}}